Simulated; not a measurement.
{"formula": "KAgTiF6", "space_group": "P312", "property": "effective masses", "method": {"name": "r²SCAN without spin–orbit coupling or phonons, as the bare bands' conductivity masses, averaged over each edge's carriers at 300 K", "program": "The DFT code and BoltzTraP2 26.3.1"}, "notes": ["A carrier's mass is the harmonic mean over directions.", "The distance to the next band is the least at one k-point, among the states within 0.1 eV of the edge.", "A density-of-states mass gives the effective density of states at 300 K, and can lie under the conductivity mass where a band isn't parabolic.", "Spin–orbit coupling splits a degenerate valence top, and can make the holes' density-of-states mass lighter.", "Values are capped at 50 mₑ. A heavier mass is only rough, and the interpolation's noise can make it far too light.", "The remaining notes are on the crystal's structure and ground state.", "r²SCAN puts Cu's and Ag's filled d levels too high, so such a compound's gap is typically 1 to 2 eV too narrow, and can close."], "caution": "Some of these results are doubtful; see the notes after them.", "structure": {"cell": {"a": 5.915, "c": 5.112}, "sites": [["K", "1a", 0, 0, 0], ["Ag", "1d", "1/3", "2/3", 0.5], ["Ti", "1f", "2/3", "1/3", 0.5], ["F", "6l", 0.4071, 0.0698, 0.7081]], "relaxed_in": "r²SCAN", "starting_structure": "a calculated one from the Alexandria database"}, "values": {"electron_mass_mₑ": "over 50", "electron_masses_by_direction_mₑ": {"in the ab plane": 42, "along c": "over 50"}, "electron_density_of_states_mass_mₑ": 22, "effective_density_of_conduction_states_at_300_K_per_cm3": 2.5e+21, "conduction_bottom_at": "Γ", "distance_to_the_next_conduction_band_eV": 0.05, "hole_mass_mₑ": 44, "hole_masses_by_direction_mₑ": {"in the ab plane": 32, "along c": "over 50"}, "hole_density_of_states_mass_mₑ": 34, "effective_density_of_valence_states_at_300_K_per_cm3": 4.9e+21, "valence_top_at": "A", "distance_to_the_next_valence_band_eV": 0.0}, "ground_state": {"method": "r²SCAN", "program": "dft", "energy_above_hull_meV_per_atom": 31, "magnetic_order": "none"}, "notes_on_the_results": {"notes": ["Electrons, whose edge lies at Γ: 41.9 mₑ in the ab plane and 170 along c, with a harmonic mean of 56. Their density-of-states mass, with all bands and valleys, is 21.7 mₑ. At the edge's own wavevector, the next band lies 0.14 eV higher. Among the states within 0.1 eV of the edge, that vertical distance falls to about 0.05 eV.", "Holes, whose edge lies at A: 32.2 mₑ in the ab plane and 180 along c, with a harmonic mean of 44.3. Their density-of-states mass, with all bands and valleys, is 33.8 mₑ. Two bands meet at the edge, to within 5 meV."], "on_the_method": {"known_error": "We have no test on bands as narrow as its electrons' and holes', whose masses depend strongly on the functional, and whose real carriers often hop as small polarons."}}, "run_times": {"this_property": ["r²SCAN single point with band energies, 3 runs (9 atoms, 80 k-points): from 8 s (bands at 1 k-point) to 19 s (bands at 52 k-points) on 4 vCPUs (Intel Xeon), summing to 42 s.", "r²SCAN single point with band energies, 2 runs (9 atoms, 80 k-points, bands at 320 k-points): 15 to 20 s each on 16 vCPUs (Intel Xeon).", "BoltzTraP2, band interpolation and Boltzmann transport (9 atoms, 5 bands, 52 irreducible k-points): 3 s on 4 vCPUs (AMD EPYC).", "Together these used 12 vCPU-minutes."]}}